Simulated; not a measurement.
{"material": "amorphous SiO₂/largely crystalline HfO₂ with an oxide layer of 75% Ra and 25% Dy", "family": "dipole layers between amorphous silica and largely crystalline hafnia", "design": {"dopant": "Ra", "codopant": "Dy", "share": 25}, "added_cations_1e14_per_cm2": {"Dy": 1.81, "Ra": 5.44}, "method": "Learned potentials made this structure. NEP89 quenched the two films, and PET-MAD relaxed them, and then, with every mass set to 25 u, melted the middle of the stack at 5000 K, held it at 3200 K for 4.5 ps, cooled it to 1400 K in 9 ps and then to 100 K, and relaxed it. r²SCAN in our DFT code at 500 eV (PAW, Γ point, dipole correction) then relaxed it for up to 12 steps, towards 0.12 eV/Å. Atoms tagged 0 stayed where the potentials put them, and those tagged 2 moved as one body. The undoped stacks' and crystalline oxides' values were calculated beforehand in our DFT code, with the same PAW files. A threshold shift is the vacuum step of a blank, which is the same stack with a layer of HfO₂, less this stack's. The learned potential is poor for open 4f shells, so it melted Y in place of Dy, and only the DFT relaxation tells the two apart. There Dy is trivalent, with its 4f electrons held in the core, so their levels are left out of the gap.", "check_against_measurements": "This method missed its check: for six elements, differences between mean shifts were 0.32 V off, where 0.25 was allowed and predicting no change gives 0.44. That supports a large change's direction, and not its size. The other quantities are unchecked. Measured with Dy alone, in other stacks: about −0.25 V from a 1 nm cap, of which an unknown share reached the interface (Van Elshocht et al., Journal of Vacuum Science and Technology B 27, 209, 2009). No measured shift was compared for Ra.", "limits": "There is no silicon channel, gate metal or fixed charge, and the layer was put at the interface by hand. The potentials have no explicit long-range electrostatics. PET-MAD's energies favour large dipoles more than r²SCAN's do, so it probably exaggerates differences between layers. The slab's free faces can set its gap. The melt's height is fixed by an assumed volume for each oxide, which the added thickness mostly repeats.", "note": "This is one small glass. Its step scatters from glass to glass by 0.6 to 1.2 V, depending on the layer, so only the mean of many is a prediction. A state's shares are as our DFT code divides it among the atoms, and another division would give other shares.", "caution": "Some of these results are doubtful; see the notes after them.", "zero_of_the_shifts": "The blank only adds HfO₂ to HfO₂, which should shift nothing, yet its vacuum step lies 0.26 ± 0.05 V from that of the stack with no layer, for an unknown cause. So the zero of these shifts is unsure by about that much, and those from the blank were mostly more negative than the measured ones.", "threshold_shift_of_all_cells_V": {"mean": -1.025, "standard_error": 0.08, "cells": 124, "mean_from_the_stack_with_no_layer": -0.768}, "r2SCAN": {"vacuum_step_hafnia_less_silica_eV": -0.431, "slab_gap_eV": 4.286, "highest_filled_state_shares": {"O": 0.96, "Si": 0.0, "Hf": 0.02, "Ra": 0.01, "Dy": 0.01}, "lowest_empty_state_shares": {"O": 0.52, "Si": 0.02, "Hf": 0.39, "Ra": 0.07, "Dy": 0.0}, "threshold_shift_V": -0.984, "largest_force_left_eV_per_angstrom": 0.366, "dopants": {"Dy": {"effective_coordination_number": 5.19, "oxygen_bond_angstrom": 2.261, "share_of_its_oxygens_on_Si": 0.45, "share_of_its_oxygens_on_Hf": 0.64}, "Ra": {"effective_coordination_number": 5.54, "oxygen_bond_angstrom": 2.793, "share_of_its_oxygens_on_Si": 0.43, "share_of_its_oxygens_on_Hf": 0.74}}, "Si_O_Si_bridges": 42, "oxygens_on_one_Si": 12, "O_O_bonds": 0}, "structure_from_the_learned_potentials": {"cell_angstrom": [10.5, 10.5, 30.0], "elements": "O O O O O Si Si O Si Si Si O Si Si O O O Si O Si Si O O Si Si Si O O O O O Si O O O O O O O O Si O O O Si O O O O O O O O Si O O O Si Si O Si Si Si O Si O Si O O O O O Hf O O O Hf O Hf O O O O O O O Hf O O O Hf Hf O O O O Hf O O O O O O Hf Hf O Hf O Hf O O Hf O O Hf Hf O O Hf O Hf O Hf O Hf O Hf O O Hf O Hf O O Hf O O O O O O O Hf Hf O Ra Ra O O O O O Ra Ra Ra O Dy Dy Ra O O", "tags": "10101100000011110010110100110001001100111010000101011100101101001011011021122222121211221221222121211111111222211122211221121112221212122121121111111111111111111", "positions_angstrom": [[8.705, 8.378, 11.835], [6.463, 9.793, 5.342], [6.365, 3.278, 10.334], [7.145, 3.904, 5.722], [2.802, 6.438, 12.656], [9.885, 0.666, 9.226], [5.062, 9.721, 6.18], [4.737, 3.018, 6.266], [2.286, 0.317, 6.259], [1.471, 7.931, 7.528], [6.609, 5.971, 8.615], [3.157, 4.156, 7.996], [3.184, 4.998, 12.024], [8.992, 3.867, 12.15], [1.449, 8.124, 9.142], [2.436, 3.539, 16.338], [5.326, 6.929, 8.24], [5.747, 4.28, 6.457], [4.824, 4.872, 11.843], [3.699, 2.698, 7.455], [1.85, 9.47, 9.954], [2.373, 2.51, 10.081], [3.79, 0.089, 5.623], [3.715, 3.316, 17.298], [8.681, 3.822, 6.29], [6.807, 9.943, 8.609], [0.803, 0.119, 9.689], [4.007, 9.155, 13.039], [4.597, 8.189, 6.07], [6.177, 4.528, 8.008], [0.676, 4.201, 8.634], [3.148, 1.225, 10.731], [8.748, 3.639, 7.91], [8.982, 10.395, 5.402], [5.218, 3.35, 16.677], [6.736, 5.852, 10.212], [1.889, 9.407, 6.971], [8.011, 6.479, 7.894], [9.798, 2.148, 9.799], [8.853, 10.173, 9.943], [2.173, 3.979, 9.32], [4.516, 2.015, 8.674], [6.872, 1.0, 9.2], [9.978, 0.842, 7.619], [9.97, 1.032, 6.003], [5.452, 10.163, 7.719], [8.366, 7.775, 5.58], [3.211, 10.339, 9.821], [2.732, 6.909, 7.276], [1.765, 8.922, 11.466], [0.962, 0.732, 5.395], [1.608, 9.129, 13.969], [7.107, 10.4, 12.134], [2.525, 9.652, 12.744], [9.45, 2.54, 5.643], [2.49, 1.681, 7.133], [7.423, 4.514, 12.342], [7.912, 9.303, 5.921], [7.813, 9.433, 11.058], [6.697, 8.975, 9.912], [9.066, 6.73, 6.634], [6.276, 4.643, 11.194], [4.341, 6.862, 6.931], [4.889, 5.607, 6.026], [5.702, 1.941, 9.766], [9.337, 5.275, 5.952], [9.729, 3.617, 9.187], [2.551, 3.827, 12.873], [0.046, 7.358, 6.964], [2.515, 5.061, 10.474], [9.284, 4.411, 10.55], [7.828, 9.237, 7.554], [9.58, 9.53, 23.118], [7.733, 1.556, 16.859], [1.904, 9.558, 16.845], [0.193, 0.781, 22.839], [6.912, 7.78, 24.209], [5.761, 2.53, 24.648], [4.321, 2.528, 23.129], [2.952, 9.522, 24.591], [9.122, 5.97, 20.813], [0.508, 6.031, 24.654], [0.774, 1.337, 17.701], [5.761, 6.034, 24.648], [6.927, 9.968, 20.628], [7.006, 2.176, 20.284], [6.913, 4.281, 24.214], [2.951, 6.025, 24.602], [10.203, 7.937, 18.97], [0.194, 4.279, 22.842], [9.578, 2.531, 23.121], [2.572, 8.441, 20.596], [2.915, 0.779, 22.644], [5.441, 4.278, 22.833], [2.952, 2.521, 24.607], [4.158, 9.624, 20.847], [9.579, 6.031, 23.117], [4.364, 2.45, 20.916], [0.509, 2.528, 24.658], [9.172, 0.433, 18.76], [6.58, 4.884, 19.736], [9.542, 2.502, 21.04], [6.287, 1.832, 14.55], [5.566, 1.24, 16.364], [2.237, 0.927, 16.167], [7.515, 8.245, 18.609], [9.496, 2.321, 17.4], [5.442, 7.777, 22.823], [4.324, 6.027, 23.128], [2.918, 7.766, 22.643], [8.2, 2.534, 24.586], [8.643, 7.892, 20.224], [1.028, 1.578, 14.8], [4.202, 6.057, 21.037], [1.661, 7.776, 24.228], [1.659, 4.276, 24.234], [8.169, 4.28, 22.63], [9.502, 9.51, 21.051], [7.755, 9.908, 17.437], [8.168, 0.785, 22.629], [6.909, 0.781, 24.212], [2.685, 7.412, 19.023], [0.394, 9.685, 18.112], [8.2, 9.531, 24.579], [4.787, 4.403, 20.307], [1.244, 6.073, 15.134], [8.459, 0.764, 20.605], [2.916, 4.268, 22.65], [0.51, 9.528, 24.656], [4.326, 9.527, 23.12], [4.006, 0.613, 15.228], [1.661, 0.776, 24.23], [9.934, 4.798, 13.068], [0.197, 7.781, 22.834], [8.267, 4.109, 20.417], [5.761, 9.53, 24.642], [8.201, 6.034, 24.581], [6.438, 9.82, 15.986], [8.171, 7.778, 22.627], [5.792, 0.3, 18.314], [1.488, 9.91, 19.888], [5.439, 0.78, 22.827], [2.598, 7.283, 14.459], [5.472, 0.699, 20.22], [9.732, 3.574, 15.938], [0.038, 6.767, 11.448], [9.457, 0.108, 13.866], [4.764, 1.455, 11.076], [3.618, 4.238, 18.659], [9.052, 2.373, 12.599], [4.053, 6.877, 15.599], [2.591, 0.743, 12.212], [1.702, 1.969, 20.346], [4.866, 7.905, 17.669], [0.976, 5.797, 17.761], [3.616, 1.698, 17.657], [5.319, 0.435, 13.224], [1.028, 3.812, 14.474], [7.224, 4.136, 15.081], [9.493, 9.535, 16.583], [9.315, 3.77, 18.732]]}, "structure_after_r2SCAN": {"cell_angstrom": [10.5, 10.5, 30.0], "elements": "O O O O O Si Si O Si Si Si O Si Si O O O Si O Si Si O O Si Si Si O O O O O Si O O O O O O O O Si O O O Si O O O O O O O O Si O O O Si Si O Si Si Si O Si O Si O O O O O Hf O O O Hf O Hf O O O O O O O Hf O O O Hf Hf O O O O Hf O O O O O O Hf Hf O Hf O Hf O O Hf O O Hf Hf O O Hf O Hf O Hf O Hf O Hf O O Hf O Hf O O Hf O O O O O O O Hf Hf O Ra Ra O O O O O Ra Ra Ra O Dy Dy Ra O O", "tags": "10101100000011110010110100110001001100111010000101011100101101001011011021122222121211221221222121211111111222211122211221121112221212122121121111111111111111111", "positions_angstrom": [[8.691, 8.45, 11.848], [6.463, 9.793, 5.342], [6.459, 3.258, 10.251], [7.145, 3.904, 5.722], [3.149, 6.584, 12.528], [9.884, 0.684, 9.236], [5.062, 9.721, 6.18], [4.737, 3.018, 6.266], [2.286, 0.317, 6.259], [1.471, 7.931, 7.528], [6.609, 5.971, 8.615], [3.157, 4.156, 7.996], [3.219, 5.102, 11.925], [8.979, 4.005, 12.127], [1.469, 8.173, 9.133], [2.365, 3.942, 16.335], [5.326, 6.929, 8.24], [5.747, 4.28, 6.457], [4.792, 4.726, 11.692], [3.699, 2.698, 7.455], [1.909, 9.52, 9.942], [2.394, 2.6, 10.068], [3.79, 0.089, 5.623], [3.609, 3.979, 17.381], [8.681, 3.822, 6.29], [6.807, 9.943, 8.609], [0.756, 0.089, 9.776], [4.047, 9.445, 13.171], [4.597, 8.189, 6.07], [6.177, 4.528, 8.008], [0.676, 4.201, 8.634], [3.192, 1.316, 10.676], [8.748, 3.639, 7.91], [8.982, 10.395, 5.402], [5.081, 4.052, 16.682], [6.715, 5.854, 10.2], [1.889, 9.407, 6.971], [8.011, 6.479, 7.894], [9.801, 2.171, 9.791], [8.81, 10.199, 9.886], [2.171, 4.043, 9.31], [4.516, 2.015, 8.674], [6.884, 1.021, 9.114], [9.978, 0.842, 7.619], [9.97, 1.032, 6.003], [5.452, 10.163, 7.719], [8.366, 7.775, 5.58], [3.199, 10.463, 9.711], [2.732, 6.909, 7.276], [2.015, 8.962, 11.441], [0.962, 0.732, 5.395], [1.606, 9.323, 13.878], [7.184, 10.565, 12.129], [2.582, 9.867, 12.72], [9.45, 2.54, 5.643], [2.49, 1.681, 7.133], [7.378, 4.516, 12.301], [7.912, 9.303, 5.921], [7.81, 9.513, 11.08], [6.669, 9.036, 9.949], [9.066, 6.73, 6.634], [6.276, 4.594, 11.129], [4.341, 6.862, 6.931], [4.889, 5.607, 6.026], [5.728, 1.933, 9.752], [9.337, 5.275, 5.952], [9.729, 3.647, 9.2], [2.416, 4.08, 12.806], [0.046, 7.358, 6.964], [2.502, 5.193, 10.393], [9.308, 4.498, 10.523], [7.828, 9.237, 7.554], [9.321, 10.323, 22.997], [7.657, 2.305, 16.614], [1.814, 10.298, 16.977], [-0.066, 1.574, 22.717], [6.653, 8.573, 24.088], [5.501, 3.323, 24.527], [4.062, 3.322, 23.007], [2.693, 10.315, 24.47], [8.915, 6.723, 20.733], [0.249, 6.824, 24.533], [0.608, 2.058, 17.756], [5.502, 6.827, 24.527], [6.529, 10.874, 20.492], [6.732, 2.981, 19.992], [6.654, 5.074, 24.093], [2.692, 6.818, 24.481], [10.006, 8.612, 18.88], [-0.065, 5.072, 22.72], [9.319, 3.324, 23.0], [2.411, 9.157, 20.464], [2.656, 1.572, 22.522], [5.182, 5.072, 22.711], [2.693, 3.314, 24.486], [3.9, 10.463, 20.616], [9.32, 6.824, 22.996], [4.144, 3.274, 20.822], [0.25, 3.321, 24.537], [8.91, 1.139, 18.626], [6.36, 5.703, 19.688], [9.248, 3.257, 20.924], [6.022, 2.535, 14.352], [5.538, 2.094, 16.219], [2.166, 1.661, 16.307], [7.312, 9.006, 18.442], [9.362, 3.049, 17.345], [5.183, 8.57, 22.702], [4.064, 6.82, 23.006], [2.659, 8.56, 22.521], [7.94, 3.327, 24.465], [8.436, 8.61, 20.052], [0.955, 2.013, 14.863], [3.939, 6.88, 20.936], [1.402, 8.569, 24.106], [1.4, 5.068, 24.113], [7.909, 5.073, 22.508], [9.141, 10.271, 20.919], [7.627, 10.603, 17.226], [7.909, 1.578, 22.508], [6.65, 1.574, 24.09], [2.463, 8.175, 18.869], [0.216, 10.397, 18.126], [7.941, 10.324, 24.458], [4.567, 5.227, 20.236], [1.282, 6.423, 14.838], [8.119, 1.532, 20.459], [2.657, 5.061, 22.529], [0.251, 10.321, 24.534], [4.066, 10.32, 22.999], [3.942, 1.134, 15.469], [1.402, 1.57, 24.108], [9.768, 5.046, 13.068], [-0.063, 8.574, 22.712], [8.063, 4.894, 20.272], [5.502, 10.323, 24.52], [7.941, 6.827, 24.46], [6.507, 10.52, 15.552], [7.912, 8.571, 22.505], [5.766, 0.992, 18.016], [1.198, 10.592, 19.929], [5.18, 1.574, 22.705], [2.749, 7.518, 14.238], [5.147, 1.57, 19.862], [9.72, 4.288, 15.921], [0.132, 6.904, 11.496], [9.624, 0.32, 13.82], [4.795, 1.482, 11.054], [3.403, 5.065, 18.58], [9.214, 2.533, 12.564], [4.001, 7.29, 15.595], [2.515, 0.892, 12.111], [1.482, 2.708, 20.326], [4.474, 8.96, 17.382], [0.869, 6.465, 17.548], [3.563, 2.435, 18.008], [5.602, 0.555, 13.518], [0.903, 4.194, 14.406], [7.188, 4.875, 14.949], [9.411, 10.168, 16.512], [9.116, 4.556, 18.61]]}, "notes_on_the_results": {"known_limit": "Where our DFT code holds a lanthanide's 4f shell in the core, it uses pslibrary's PAW files with an added f projector. That projector was set by agreement with VASP, so a repeat in VASP isn't wholly independent. "}, "run_times": ["melt and quench of 2 cells with the learned potential PET-MAD, 64 runs (161 atoms): 2,037 to 5,938 s each on 4 vCPUs (AMD EPYC, Intel Xeon).", "r²SCAN relaxation in our DFT code, 127 runs (161 atoms): 320 to 2,757 s each on 16 vCPUs (AMD EPYC, Intel Xeon).", "HSE06 single point in our DFT code, 4 runs (161 atoms): 553 to 1,303 s each on 16 vCPUs (AMD EPYC, Intel Xeon)."]}